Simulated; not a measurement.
{"formula": "Fe3Ni3Rh2", "space_group": "Pmmm", "property": "magnetic ground state among collinear orders", "method": {"name": "r²SCAN", "program": "dft", "known_error": "On metals of V to Ni other than oxides and halides in our tests, it told rightly whether a magnet has a net moment or is an antiferromagnet in 82 of 96, made strong magnets' net moments 14% too large on average, and gave moments to 13 of 22 that have no magnetic order. Its competing phases and elements may have used any of our builds. Put on one zero, their energies agreed within 0.13 meV per atom in nine of ten, but about one magnetic run in fifty ended in another state."}, "notes": ["The moments are spins alone, and a site's is that within a sphere whose radius is about 0.4 of its atom's shortest bond.", "A label such as Fe1 counts that element's sites, in the structure's order.", "Moments that are too large can reverse the polarisation's sign, as they do in iron.", "r²SCAN puts the magnetic metals Cr, Fe and Co too low in energy beside many of their compounds, so one that has been made can seem unstable, most of all where that element is among its competing phases.", "In our tests r²SCAN made most magnetic metals' net moments too large, a few by over half. A weak moment can be several times too large, and even a large one may not be real."], "caution": "Some of these results are doubtful; see the notes after them.", "values": {"magnetic_order": "ferromagnetic", "kind_of_order_is_decided_in_this_method": true, "net_moment_μB_per_formula_unit": 13.01, "magnetisation_T": 1.57, "site_moments_μB": {"Fe1": 3.18, "Fe2": 3.24, "Fe3": 3.11, "Ni1": 0.91, "Ni2": 0.83, "Rh": 0.78}, "spin_polarisation_at_fermi_level_percent": -52, "list_of_orders": [{"order": "parallel spins", "energy_meV_per_magnetic_atom": 0}, {"order": "spins opposed in none of the Fe1–Fe3 pairs at 2.61 Å and half of the Fe1–Fe2 pairs at 3.56 Å", "energy_meV_per_magnetic_atom": 41}, {"order": "spins opposed in all of the Fe1–Fe3 pairs at 2.61 Å and none of the Fe1–Fe2 pairs at 3.56 Å", "energy_meV_per_magnetic_atom": 62}]}, "structure": {"cell": {"a": 3.66, "b": 3.723, "c": 7.112}, "sites": [["Fe", "1a", 0, 0, 0], ["Fe", "1c", 0, 0, 0.5], ["Fe", "1f", 0.5, 0.5, 0], ["Ni", "1h", 0.5, 0.5, 0.5], ["Ni", "2r", 0, 0.5, 0.2557], ["Rh", "2s", 0.5, 0, 0.2519]], "relaxed_in": "r²SCAN", "starting_structure": "a calculated one from the Alexandria database"}, "ground_state": {"method": "r²SCAN", "program": "dft", "energy_above_hull_meV_per_atom": 77}, "notes_on_the_results": {"notes": ["By their coarse meshes of k-points, the list's energies can be several meV off.", "The polarisation is averaged over about 0.1 eV, and is negative since it favours the minority spin.", "This is the lowest state found from 17 collinear starts. The list's distances and energies, per Fe or Ni atom, are from rougher runs with fewer k-points, on the structure relaxed from parallel spins. With the two compared states relaxed and with the full k-points, the best other state lies 40 meV per Fe or Ni atom higher. The list leaves out further states, from +72 up.", "The ground state leaves out spin–orbit coupling, which is strong on Rh, and can change or remove the moments, and with them the order and any gap."]}}